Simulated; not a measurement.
{"title": "Electromigration barriers: the Cu vacancy on CuAl(001)", "crystal": {"formula": "CuAl", "structure": "space group C2/m", "space group": "C2/m (12)", "r²SCAN conventional cell's edges in Å, and its angles": [11.975, 4.066, 6.854, 90.0, 124.883, 90.0]}, "face": "An ideal cut, bare and relaxed, with no search for a reconstruction or segregation. It has Al and Cu outermost. Of this plane's 6 ideal cuts it's the lowest in r²SCAN, at the exact composition. Of the 5 densest lattice planes that were compared, this has the lowest r²SCAN surface energy, as the mean of a cut's two sides. Those cuts are all between whole layers. A face with only part of its top layer wasn't among them, and can be lower.", "method": "Plane-wave PAW DFT, in a periodic slab of 90 atoms, 8.6 Å thick, with its lowest layers held, about 15 Å of vacuum and a dipole correction, at the perfect crystal's lattice at 0 K, with no spin–orbit coupling or zero-point energy. The learned potential PET-MAD proposed the starting structures, and gives none of the values. Structures and vibrations are r²SCAN's, without spin, with 0.25 eV of Gaussian smearing and k-points about 0.18 Å⁻¹ apart. Energies are single points on an interpolated mesh that is twice as fine, extrapolated from 0.15 eV of smearing to none, each with a search for lower electronic and magnetic states at 0.27 Å⁻¹. PBEsol and RPBE take those structures, scaled to their own volumes of the crystal. The smooth cutoff's middle is 450 eV in r²SCAN and 360 eV in the others. The vibrations of form 4, the saddle of hop 1, the saddle of hop 3, the saddle of hop 9, the saddle of hop 12, the saddle of hop 13 and the saddle of hop 15 were run separately, in 65 minutes on an H100, and aren't among its listed runs.", "lab_check": "This method missed its lab check. The main method differed from 11 measured barriers of a metal's own adatom, on faces of Al, Cu, Ir, Rh and W, by 22% on average (9 too high), and gave no value for 1 more. Our limit for passing is 20%. Vacancies, formation energies and compounds' faces are unchecked.", "our_tests": "In r²SCAN, on pure metals, larger slabs moved 47 defects' easiest barriers on average by 5% of their mean size (0.29 eV at most, and 8 by over 10%), their formation energies by 10% (0.22 eV, and 22), and 39 activation energies by 4% (0.28 eV, and 7). Denser k-points moved barriers and activation energies by under 1% on average, and δD's prefactor by up to twofold. Compounds' faces weren't tested so. A search can miss a lower form or route. ", "about": "As this defect travels it carries 1 Cu atom the other way. A migration barrier is the highest saddle of the lowest route found on which the defect advances without end, over the lowest form that has the same atoms, which needn't lie on that route. How much it carries depends on its number too, so the activation energy adds its formation energy, with atoms taken from or given to the bulk. That is an effective energy at 300 °C, with the chemical potentials that the bulk's single defects set at the exact composition. δD is its number per area in equilibrium, with its vibrations' entropy, times its diffusion coefficient and an atom's volume, on a terrace with no steps or thermal expansion. Neither δD nor the activation energy is given where it forms for under 0.15 eV in this slab, since a face with so cheap a defect wouldn't stay as it was cut. Rates are from classical harmonic transition-state theory, with the forms in equilibrium with each other, and are poor for barriers under about 0.15 eV. All methods use r²SCAN's vibrations of all the free atoms, in which any mode under 0.7 THz counts as that, but for a saddle's unstable one. Diffusion is that of a walk on the listed hops. A hop with no prefactor of its own takes that of r²SCAN's limiting one, and a form with no vibrations of its own takes the entropy of r²SCAN's lowest. The walk's count of parallel paths can be threefold off. The temperatures stand for a working chip, an accelerated test and the hottest step in making its wiring, at zero pressure. The current's force isn't calculated here. Lengths are in Å, volumes in Å³, charges in e and moments in μB. Bader charges are rough, and are left out where the program found their basins unstable.", "search": {"about": "The potential tried hops of near atoms of either element into an empty site, and of two in a chain where one alone fell back. The defect had to stay within about 5 Å across, with at most three further misplaced atoms or empty sites, and no deeper than 1.6 Å. It sought no saddle over 7 eV. r²SCAN screened the likely hops by single points, and refined the lowest routes by climbing-image elastic bands.", "on the potential": {"forms": 65, "elastic bands": 291}, "in r²SCAN": {"single points": 50, "relaxations": 16, "elastic bands": 17}}, "effective formation energy of its lowest form, eV": {"r²SCAN": 0.2}, "supercell": [[10.164, -5.9875, 0.0], [10.164, 5.9875, 0.0], [0.0, 0.0, 24.0]], "top layers of the clean face, in r²SCAN": {"Al": {"mean Bader charge": 1.38}, "Cu": {"mean Bader charge": -1.58}}, "forms, with energies over each method's lowest": [{"form": 1, "energy, eV": {"r²SCAN": 0.0, "PBEsol": 0.0, "RPBE": 0.0}, "in r²SCAN": {"parts": [{"part": "Cu vacancy", "site's depth under the top": 0.0, "neighbours": {"Al": "1 at 2.18, 2 at 2.36, 2 at 2.41", "Cu": "1 at 2.51, 1 at 2.56"}, "neighbours in the perfect cell": {"Al": "4 at 2.46, 1 at 2.49", "Cu": "1 at 2.47, 1 at 2.52"}, "neighbours' mean Bader charges": {"Al": 1.18, "Cu": -2.35}}], "structure": {"elements, in order": "Al25Cu15Al25Cu24", "positions": [[12.1968, -4.0785, 6.5], [12.1968, -0.1075, 6.7161], [14.2296, -2.124, 6.9322], [12.1968, -3.5173, 9.502], [12.1968, -0.6177, 9.5529], [6.0984, 1.909, 6.5], [16.2624, -0.1075, 6.7161], [8.1312, 3.8635, 6.9322], [6.0984, 2.4702, 9.502], [16.2624, -0.6177, 9.5529], [10.164, 1.909, 6.5], [10.164, 5.88, 6.7161], [12.1968, 3.8635, 6.9322], [10.164, 2.4702, 9.502], [10.164, 5.3698, 9.5529], [14.2296, 1.909, 6.5], [4.0656, -0.1075, 6.7161], [6.0984, -2.124, 6.9322], [14.2296, 2.4702, 9.502], [4.0656, -0.6177, 9.5529], [8.1312, -4.0785, 6.5], [8.1312, -0.1075, 6.7161], [10.164, -2.124, 6.9322], [8.1312, -3.5173, 9.502], [8.1312, -0.6177, 9.5529], [4.0656, 1.7735, 8.177], [2.0328, 0.1287, 8.2455], [14.2296, -2.0675, 9.5274], [8.1312, 1.7735, 8.177], [6.0984, 0.1287, 8.2455], [8.1312, 3.92, 9.5274], [12.1968, 1.7735, 8.177], [10.164, 0.1287, 8.2455], [12.1968, 3.92, 9.5274], [16.2624, 1.7735, 8.177], [14.2296, 0.1287, 8.2455], [6.0984, -2.0675, 9.5274], [10.164, -4.214, 8.177], [18.2952, 0.1287, 8.2455], [10.164, -2.0675, 9.5274], [14.2378, -1.9961, 12.1068], [12.1932, -3.9838, 12.3725], [10.164, 6.0543, 12.8997], [14.2592, -1.2577, 14.9152], [12.1333, -4.5044, 15.0465], [8.1682, 3.9882, 12.0958], [6.102, 2.0127, 12.3565], [4.0462, -0.0264, 12.5964], [8.2074, 4.7756, 14.8136], [6.0713, 1.4939, 15.0872], [12.1597, 3.988, 12.0959], [10.164, 1.9765, 12.3511], [8.1247, -0.0278, 12.5797], [12.1206, 4.7757, 14.8136], [10.1639, 1.5092, 15.0926], [6.0903, -1.9961, 12.1068], [14.226, 2.0126, 12.3566], [12.2033, -0.0279, 12.5798], [6.0687, -1.2577, 14.915], [14.2566, 1.4939, 15.0874], [10.1639, -1.9961, 12.0983], [8.1348, -3.9839, 12.3724], [16.282, -0.0263, 12.5965], [10.164, -1.2557, 14.9209], [8.1948, -4.5043, 15.0465], [4.061, 1.7365, 10.8536], [2.0288, 0.1127, 10.8689], [12.2079, -2.112, 13.9042], [4.0608, 2.3065, 13.9496], [8.1248, 1.728, 10.8387], [6.0885, 0.1092, 10.8757], [16.2744, -2.1287, 13.8968], [8.1229, 2.2953, 13.9607], [4.0006, 0.1049, 15.0841], [12.2032, 1.7278, 10.8386], [10.164, 0.103, 10.8683], [10.164, 3.8242, 13.8584], [12.205, 2.2954, 13.9608], [8.1156, 0.1056, 15.0702], [16.2669, 1.7365, 10.8536], [14.2395, 0.1091, 10.8757], [4.0535, -2.1288, 13.8969], [16.2672, 2.3065, 13.9495], [12.2123, 0.1057, 15.0702], [10.164, -4.2922, 10.8858], [18.2991, 0.1128, 10.8686], [8.12, -2.1119, 13.904], [10.164, -3.639, 13.9814], [16.3273, 0.1049, 15.0841]]}}}, {"form": 2, "energy, eV": {"r²SCAN": 0.36, "PBEsol": 0.42, "RPBE": 0.24}, "in r²SCAN": {"parts": [{"part": "Al vacancy", "site's depth under the top": 0.2}, {"part": "Al on Cu's site", "site's depth under the top": 0.0}, {"part": "Al on Cu's site", "site's depth under the top": 0.0}, {"part": "Cu on Al's site", "site's depth under the top": 0.0}], "the parts' distances from each other, from an antisite's lattice site": [2.45, 2.45, 2.77, 4.07, 2.46, 2.46]}}, {"form": 3, "energy, eV": {"r²SCAN": 0.36, "PBEsol": 0.36, "RPBE": 0.23}, "in r²SCAN": {"parts": [{"part": "Cu vacancy", "site's depth under the top": 1.1}]}}, {"form": 4, "energy, eV": {"r²SCAN": 0.4, "PBEsol": 0.44, "RPBE": 0.27}, "in r²SCAN": {"parts": [{"part": "Al vacancy", "site's depth under the top": 0.0}, {"part": "Al on Cu's site", "site's depth under the top": 0.0}], "the parts' distances from each other, from an antisite's lattice site": [2.46], "its vibrations' entropy over form 1's, in k": 0.3}}, {"form": 5, "energy, eV": {"r²SCAN": 0.46, "PBEsol": 0.49, "RPBE": 0.34}, "in r²SCAN": {"parts": [{"part": "Cu vacancy", "site's depth under the top": 0.0}, {"part": "Al on Cu's site", "site's depth under the top": 0.0}, {"part": "Cu on Al's site", "site's depth under the top": 0.0}], "the parts' distances from each other, from an antisite's lattice site": [4.07, 2.46, 2.46]}}, {"form": 6, "energy, eV": {"r²SCAN": 0.5, "PBEsol": 0.43, "RPBE": 0.32}, "in r²SCAN": {"parts": [{"part": "Cu vacancy", "site's depth under the top": 1.2}]}}, {"form": 7, "energy, eV": {"r²SCAN": 0.6, "PBEsol": 0.62, "RPBE": 0.36}, "in r²SCAN": {"parts": [{"part": "Al vacancy", "site's depth under the top": 0.0}, {"part": "Al on Cu's site", "site's depth under the top": 1.1}], "the parts' distances from each other, from an antisite's lattice site": [2.46]}}, {"form": 8, "energy, eV": {"r²SCAN": 0.66, "PBEsol": 0.71, "RPBE": 0.46}, "in r²SCAN": {"parts": [{"part": "Al vacancy", "site's depth under the top": 0.2}, {"part": "Al on Cu's site", "site's depth under the top": 1.1}], "the parts' distances from each other, from an antisite's lattice site": [2.6], "other atoms far off any site, with that distance": [["Al", 1.05]]}}, {"form": 9, "energy, eV": {"r²SCAN": 0.93, "PBEsol": 0.93, "RPBE": 0.71}, "in r²SCAN": {"parts": [{"part": "Cu vacancy", "site's depth under the top": 0.0}, {"part": "Al on Cu's site", "site's depth under the top": 1.2}, {"part": "Cu on Al's site", "site's depth under the top": 0.0}], "the parts' distances from each other, from an antisite's lattice site": [4.43, 2.46, 2.65]}}, {"form": 10, "energy, eV": {"r²SCAN": 1.25, "PBEsol": 1.24, "RPBE": 0.91}, "in r²SCAN": {"parts": [{"part": "Al vacancy", "site's depth under the top": 0.2}, {"part": "Cu vacancy", "site's depth under the top": 1.1}, {"part": "Al on Cu's site", "site's depth under the top": 1.2}, {"part": "Cu adatom", "height over the top": -1.28, "straight beneath": "no atom", "neighbours": {"Al": "1 at 2.42, 1 at 2.45, 2 at 2.51, 1 at 2.53, 1 at 2.71", "Cu": "1 at 2.44, 1 at 2.48, 1 at 2.56, 1 at 2.96"}}], "the parts' distances from each other, from an antisite's lattice site": [2.6, 2.43, 1.38, 2.56, 3.26, 2.67]}}, {"form": 11, "energy, eV": {"r²SCAN": 1.27, "PBEsol": 1.18, "RPBE": 0.9}, "in r²SCAN": {"parts": [{"part": "Cu vacancy", "site's depth under the top": 1.2}, {"part": "Al on Cu's site", "site's depth under the top": 1.1}, {"part": "Cu on Al's site", "site's depth under the top": 0.2}], "the parts' distances from each other, from an antisite's lattice site": [2.56, 2.43, 2.6], "other atoms far off any site, with that distance": [["Cu", 1.21], ["Al", 0.95]]}}, {"form": 12, "energy, eV": {"r²SCAN": 1.33, "PBEsol": 1.26, "RPBE": 0.92}, "in r²SCAN": {"parts": [{"part": "Cu vacancy", "site's depth under the top": 1.2}, {"part": "Al on Cu's site", "site's depth under the top": 1.1}, {"part": "Cu on Al's site", "site's depth under the top": 0.0}], "the parts' distances from each other, from an antisite's lattice site": [2.56, 2.65, 2.46]}}, {"form": 13, "energy, eV": {"r²SCAN": 1.54, "PBEsol": 1.54, "RPBE": 1.15}, "in r²SCAN": {"parts": [{"part": "Cu vacancy", "site's depth under the top": 1.1}, {"part": "Al on Cu's site", "site's depth under the top": 1.2}, {"part": "Cu on Al's site", "site's depth under the top": 0.0}], "the parts' distances from each other, from an antisite's lattice site": [2.56, 2.46, 2.65]}}], "hops, with energies likewise": [{"hop": 1, "from form": 4, "to form": 1, "moves": ["Al goes 2.09 Å, from Cu's site to Al's site"], "saddle, eV": {"r²SCAN": 0.57, "PBEsol": 0.54, "RPBE": 0.45}, "r²SCAN Vineyard prefactor from form 1, THz": 22.0}, {"hop": 2, "from form": 7, "to form": 3, "moves": ["Al goes 1.8 Å, from Cu's site to Al's site"], "saddle, eV": {"r²SCAN": 0.64, "PBEsol": 0.63, "RPBE": 0.4}}, {"hop": 3, "from form": 5, "to form": 2, "moves": ["Al goes 1.89 Å, from Al's site to Cu's site"], "saddle, eV": {"r²SCAN": 0.69, "PBEsol": 0.68, "RPBE": 0.52}, "r²SCAN Vineyard prefactor from form 1, THz": 9.6}, {"hop": 4, "from form": 1, "to form": 3, "moves": ["Cu goes 2.56 Å, from Cu's site to Cu's site"], "saddle, eV": {"r²SCAN": 0.69, "PBEsol": 0.65, "RPBE": 0.48}}, {"hop": 5, "from form": 8, "to form": 3, "moves": ["Al goes 1.7 Å, from off the sites to Al's site"], "saddle, eV": {"r²SCAN": 0.72, "PBEsol": 0.74, "RPBE": 0.54}}, {"hop": 6, "from form": 5, "to form": 4, "moves": ["Cu goes 2.19 Å, from Al's site to Cu's site"], "saddle, eV": {"r²SCAN": 0.73, "PBEsol": 0.74, "RPBE": 0.56}, "r²SCAN Vineyard prefactor from form 1, THz": 7.7}, {"hop": 7, "from form": 9, "to form": 6, "moves": ["Al goes 2.3 Å, from Cu's site to Al's site", "Cu goes 2.26 Å, from Al's site to Cu's site"], "saddle, eV": {"r²SCAN": 1.33, "PBEsol": 1.24, "RPBE": 1.02}}, {"hop": 8, "from form": 10, "to form": 11, "moves": ["Al goes 1.75 Å, from Cu's site to off the sites"], "saddle, eV": {"r²SCAN": 1.4, "PBEsol": 1.27, "RPBE": 1.01}}, {"hop": 9, "from form": 6, "to form": 1, "moves": ["Cu goes 2.62 Å, from Cu's site to Cu's site"], "saddle, eV": {"r²SCAN": 1.55, "PBEsol": 1.45, "RPBE": 1.23}, "r²SCAN Vineyard prefactor from form 1, THz": 140.0}, {"hop": 10, "from form": 11, "to form": 8, "moves": ["Cu goes 2.56 Å, from off the sites to Cu's site"], "saddle, eV": {"r²SCAN": 1.75, "PBEsol": 1.7, "RPBE": 1.27}}, {"hop": 11, "from form": 13, "to form": 9, "moves": ["Cu goes 2.75 Å, from Cu's site to Cu's site"], "saddle, eV": {"r²SCAN": 1.88, "PBEsol": 1.83, "RPBE": 1.41}}, {"hop": 12, "from form": 7, "to form": 12, "moves": ["Cu goes 2.85 Å, from Cu's site to Al's site"], "saddle, eV": {"r²SCAN": 1.93, "PBEsol": 1.87, "RPBE": 1.39}, "r²SCAN Vineyard prefactor from form 1, THz": 49.0}, {"hop": 13, "from form": 12, "to form": 13, "moves": ["Al goes 2.34 Å, from Cu's site to Cu's site", "Cu swings aside and back"], "saddle, eV": {"r²SCAN": 1.99, "PBEsol": 1.84, "RPBE": 1.52}, "r²SCAN Vineyard prefactor from form 1, THz": 130.0}, {"hop": 14, "from form": 6, "to form": 10, "moves": ["Cu goes 3.3 Å, from Cu's site to off the sites", "Al goes 1.66 Å, from Al's site to Cu's site"], "saddle, eV": {"r²SCAN": 1.98, "PBEsol": 2.01, "RPBE": 1.48}, "r²SCAN Vineyard prefactor from form 1, THz": 71.0}, {"hop": 15, "from form": 6, "to form": 3, "moves": ["Cu goes 2.59 Å, from Cu's site to Cu's site"], "saddle, eV": {"r²SCAN": 2.03, "PBEsol": 1.9, "RPBE": 1.55}, "r²SCAN Vineyard prefactor from form 1, THz": 460.0}], "directions": {"along [0-10]": {"the hops in one period of r²SCAN's route, each in some orientation and sense": [6, 1, 1, 6, 3, 3], "limiting hop": {"r²SCAN": 6, "PBEsol": 6, "RPBE": 6}, "migration barrier, eV": {"r²SCAN": 0.73, "PBEsol": 0.74, "RPBE": 0.56, "spread": "0.18 eV, or 27% of their mean size"}, "activation energy, with its formation, eV": {"r²SCAN": 0.94, "PBEsol": 0.9, "RPBE": 0.78, "spread": "0.16 eV, or 19% of their mean size"}, "rates": {"r²SCAN unstable mode, i THz": 1.9, "r²SCAN Vineyard prefactor from form 1, in the fixed cell, THz": 7.7, "log10 of the passages over one such saddle each way, per second, over the number of defects in the lowest form": {"100 °C": {"r²SCAN": 3.0, "PBEsol": 2.9, "RPBE": 5.4, "spread": 2.5}, "300 °C": {"r²SCAN": 6.4, "PBEsol": 6.4, "RPBE": 8.0, "spread": 1.6}, "400 °C": {"r²SCAN": 7.4, "PBEsol": 7.3, "RPBE": 8.7, "spread": 1.4}}}, "log10 of the defect's own diffusion coefficient at 300 °C, in cm²/s": {"r²SCAN": -8.8, "PBEsol": -8.8, "RPBE": -7.3}, "log10 of δD, in cm³/s": {"100 °C": {"r²SCAN": -22.5, "PBEsol": -22.0, "RPBE": -20.4, "spread": 2.1}, "300 °C": {"r²SCAN": -18.1, "PBEsol": -17.8, "RPBE": -16.8, "spread": 1.3}, "400 °C": {"r²SCAN": -16.9, "PBEsol": -16.6, "RPBE": -15.8, "spread": 1.1}}, "limiting saddle, in r²SCAN": {"moving atoms": [{"element": "Cu", "off the straight line": 0.18, "neighbours": {"Cu": "1 at 2.37", "Al": "1 at 2.40, 1 at 2.53, 1 at 2.56, 1 at 2.63"}}], "structure": {"elements, in order": "Al25Cu15Al25Cu24", "positions": [[12.1968, -4.0785, 6.5], [12.1968, -0.1075, 6.7161], [14.2296, -2.124, 6.9322], [12.1968, -3.5173, 9.502], [12.1968, -0.6177, 9.5529], [6.0984, 1.909, 6.5], [16.2624, -0.1075, 6.7161], [8.1312, 3.8635, 6.9322], [6.0984, 2.4702, 9.502], [16.2624, -0.6177, 9.5529], [10.164, 1.909, 6.5], [10.164, 5.88, 6.7161], [12.1968, 3.8635, 6.9322], [10.164, 2.4702, 9.502], [10.164, 5.3698, 9.5529], [14.2296, 1.909, 6.5], [4.0656, -0.1075, 6.7161], [6.0984, -2.124, 6.9322], [14.2296, 2.4702, 9.502], [4.0656, -0.6177, 9.5529], [8.1312, -4.0785, 6.5], [8.1312, -0.1075, 6.7161], [10.164, -2.124, 6.9322], [8.1312, -3.5173, 9.502], [8.1312, -0.6177, 9.5529], [4.0656, 1.7735, 8.177], [2.0328, 0.1287, 8.2455], [14.2296, -2.0675, 9.5274], [8.1312, 1.7735, 8.177], [6.0984, 0.1287, 8.2455], [8.1312, 3.92, 9.5274], [12.1968, 1.7735, 8.177], [10.164, 0.1287, 8.2455], [12.1968, 3.92, 9.5274], [16.2624, 1.7735, 8.177], [14.2296, 0.1287, 8.2455], [6.0984, -2.0675, 9.5274], [10.164, -4.214, 8.177], [18.2952, 0.1287, 8.2455], [10.164, -2.0675, 9.5274], [14.1621, -1.997, 12.07], [12.2028, -4.1942, 12.6397], [10.1006, 5.9063, 12.5118], [14.2268, -1.2694, 14.9077], [10.5204, -5.7859, 15.1823], [8.1021, 3.985, 12.1009], [6.1139, 2.0199, 12.3571], [4.1884, 0.0155, 12.7747], [8.1478, 4.7421, 14.8974], [5.988, 1.4638, 15.0467], [12.245, 4.041, 12.1593], [10.1473, 2.0451, 12.3414], [8.1435, -0.0296, 12.5932], [12.3268, 4.3226, 15.1295], [10.1405, 1.4847, 15.0752], [6.1052, -2.0091, 12.0985], [14.2435, 1.9853, 12.3351], [12.1796, -0.0163, 12.5597], [6.0482, -1.2318, 14.8346], [14.2297, 1.5001, 15.0859], [10.213, -2.014, 12.1053], [8.1304, -3.9942, 12.3691], [16.2363, -0.0389, 12.5635], [10.1522, -1.2725, 14.9098], [8.1569, -4.4804, 15.1243], [4.0474, 1.711, 10.8942], [2.0341, 0.1303, 10.8757], [12.1881, -2.0992, 13.828], [4.101, 2.3799, 13.8956], [8.1187, 1.7369, 10.8505], [6.0964, 0.1078, 10.8751], [16.2749, -2.1093, 13.8954], [8.1259, 2.3161, 13.9726], [2.8285, 0.6223, 14.8605], [12.1883, 1.7569, 10.8544], [10.1521, 0.1153, 10.8732], [10.1883, 3.8935, 13.9375], [12.1824, 2.2263, 13.89], [8.0645, 0.1071, 15.075], [16.2801, 1.7326, 10.8395], [14.23, 0.1135, 10.8569], [4.0921, -2.1651, 13.8502], [16.2761, 2.2955, 13.9658], [12.187, 0.0725, 15.0665], [10.1883, -4.2419, 10.8657], [18.2972, 0.1077, 10.8662], [8.1366, -2.1344, 13.8993], [10.1524, -3.7143, 13.9298], [16.2898, 0.1061, 15.0562]]}}}, "across [0-10]": {"the hops in one period of r²SCAN's route, each in some orientation and sense": [14, 8, 10, 5, 4, 9], "limiting hop": {"r²SCAN": 14, "PBEsol": 12, "RPBE": 14}, "migration barrier, eV": {"r²SCAN": 1.98, "PBEsol": 1.87, "RPBE": 1.48, "spread": "0.51 eV, or 29% of their mean size"}, "activation energy, with its formation, eV": {"r²SCAN": 2.19, "PBEsol": 2.03, "RPBE": 1.69, "spread": "0.49 eV, or 25% of their mean size"}, "rates": {"r²SCAN unstable mode, i THz": 2.0, "r²SCAN Vineyard prefactor from form 1, in the fixed cell, THz": 71.0, "prefactor in a method with another limiting hop or lowest form, from r²SCAN's vibrations of those, as used, THz": {"PBEsol": 49.0}, "log10 of the passages over one such saddle each way, per second, over the number of defects in the lowest form": {"100 °C": {"r²SCAN": -12.9, "PBEsol": -11.5, "RPBE": -6.1, "spread": 6.8}, "300 °C": {"r²SCAN": -3.6, "PBEsol": -2.7, "RPBE": 0.9, "spread": 4.5}, "400 °C": {"r²SCAN": -1.0, "PBEsol": -0.3, "RPBE": 2.8, "spread": 3.8}}}, "log10 of the defect's own diffusion coefficient at 300 °C, in cm²/s": {"r²SCAN": -17.1, "PBEsol": -16.2, "RPBE": -12.8}, "log10 of δD, in cm³/s": {"100 °C": {"r²SCAN": -36.9, "PBEsol": -34.8, "RPBE": -30.5, "spread": 6.4}, "300 °C": {"r²SCAN": -26.5, "PBEsol": -25.1, "RPBE": -22.3, "spread": 4.2}, "400 °C": {"r²SCAN": -23.6, "PBEsol": -22.5, "RPBE": -20.1, "spread": 3.5}}, "limiting saddle, in r²SCAN": {"moving atoms": [{"element": "Cu", "off the straight line": 1.27, "neighbours": {"Cu": "1 at 2.35, 1 at 2.92", "Al": "1 at 2.36, 1 at 2.61, 1 at 2.86, 1 at 3.01"}}, {"element": "Al", "off the straight line": 0.23, "neighbours": {"Cu": "1 at 2.36, 1 at 2.39, 1 at 2.56", "Al": "1 at 2.59, 1 at 2.61, 2 at 2.64, 1 at 2.77, 1 at 2.98"}}], "structure": {"elements, in order": "Al25Cu15Al25Cu24", "positions": [[12.1968, -4.0785, 6.5], [12.1968, -0.1075, 6.7161], [14.2296, -2.124, 6.9322], [12.1968, -3.5173, 9.502], [12.1968, -0.6177, 9.5529], [6.0984, 1.909, 6.5], [16.2624, -0.1075, 6.7161], [8.1312, 3.8635, 6.9322], [6.0984, 2.4702, 9.502], [16.2624, -0.6177, 9.5529], [10.164, 1.909, 6.5], [10.164, 5.88, 6.7161], [12.1968, 3.8635, 6.9322], [10.164, 2.4702, 9.502], [10.164, 5.3698, 9.5529], [14.2296, 1.909, 6.5], [4.0656, -0.1075, 6.7161], [6.0984, -2.124, 6.9322], [14.2296, 2.4702, 9.502], [4.0656, -0.6177, 9.5529], [8.1312, -4.0785, 6.5], [8.1312, -0.1075, 6.7161], [10.164, -2.124, 6.9322], [8.1312, -3.5173, 9.502], [8.1312, -0.6177, 9.5529], [4.0656, 1.7735, 8.177], [2.0328, 0.1287, 8.2455], [14.2296, -2.0675, 9.5274], [8.1312, 1.7735, 8.177], [6.0984, 0.1287, 8.2455], [8.1312, 3.92, 9.5274], [12.1968, 1.7735, 8.177], [10.164, 0.1287, 8.2455], [12.1968, 3.92, 9.5274], [16.2624, 1.7735, 8.177], [14.2296, 0.1287, 8.2455], [6.0984, -2.0675, 9.5274], [10.164, -4.214, 8.177], [18.2952, 0.1287, 8.2455], [10.164, -2.0675, 9.5274], [14.2751, -2.0352, 12.2838], [12.2131, -3.9816, 12.3684], [10.1483, 5.962, 12.5778], [12.2609, -2.0828, 14.1889], [12.4172, -4.5305, 15.0686], [8.1452, 3.9941, 12.0868], [6.0787, 2.0008, 12.3238], [4.0608, 0.0449, 12.6993], [8.1605, 4.702, 14.895], [5.8454, 1.6476, 14.9899], [12.2336, 3.9844, 12.1154], [10.1693, 2.003, 12.36], [8.1207, -0.0353, 12.5868], [12.2141, 4.6877, 14.9281], [10.0728, 1.5638, 15.115], [6.0657, -2.0197, 12.1233], [14.2331, 1.9785, 12.3558], [12.1964, -0.0063, 12.5578], [6.0793, -1.3084, 14.9396], [14.197, 1.2487, 15.0434], [10.1089, -2.0016, 12.1293], [8.1237, -3.9964, 12.3755], [16.2721, -0.0191, 12.5854], [9.9802, -1.1813, 15.0146], [8.1365, -4.5335, 15.0821], [4.0543, 1.7423, 10.8723], [2.0296, 0.1057, 10.8763], [4.2493, 3.7056, 15.1287], [10.2128, -5.8716, 15.0513], [8.1354, 1.7254, 10.8502], [6.0925, 0.0922, 10.8748], [16.3375, -2.1173, 13.7931], [8.0959, 2.2825, 13.8977], [4.0997, -0.0095, 15.1658], [12.1944, 1.7457, 10.8315], [10.1724, 0.0942, 10.8848], [10.182, 3.8658, 13.8844], [12.1914, 2.2709, 13.971], [7.9796, 0.1762, 15.0721], [16.2615, 1.7307, 10.8387], [14.2244, 0.0592, 10.9076], [4.0632, -2.1678, 13.8787], [16.2384, 2.2404, 13.9988], [12.0487, 0.1181, 15.0998], [10.1736, -4.2336, 10.8705], [18.3016, 0.1189, 10.8618], [8.0952, -2.1361, 13.8986], [10.2373, -3.6383, 14.0398], [16.2514, -0.0157, 15.078]]}}}}, "for reference, copper's vacancy on (111), calculated alike": {"migration barrier, eV": {"r²SCAN": 0.74, "PBEsol": 0.75, "RPBE": 0.63}, "activation energy, with its formation, eV": {"r²SCAN": 1.61, "PBEsol": 1.68, "RPBE": 1.35}}, "run_times": ["r²SCAN relaxation of the crystal, and its stresses in each functional, in the DFT code (10 atoms): 344 s on 16 vCPUs (AMD EPYC).", "r²SCAN relaxation of the clean face in the DFT code (18 atoms): 17 s on 16 vCPUs (AMD EPYC).", "r²SCAN relaxation (90 atoms): 50 s on 16 vCPUs (AMD EPYC).", "r²SCAN single point, with a search for lower electronic states, in the DFT code (90 atoms): 356 s on 16 vCPUs (AMD EPYC).", "PBEsol single point, with a search for lower electronic states, in the DFT code (90 atoms): 162 s on 16 vCPUs (AMD EPYC).", "RPBE single point, with a search for lower electronic states, in the DFT code (90 atoms): 139 s on 16 vCPUs (AMD EPYC).", "r²SCAN vibrations in the DFT code, 4 runs (89 to 90 atoms): 70 to 502 s each on one H200.", "search for forms and paths on a learned potential (89 atoms): 1,385 s on 16 vCPUs (Intel Xeon).", "r²SCAN single points on proposed structures in the DFT code, 9 runs (89 atoms): 158 to 494 s each on 16 vCPUs (AMD EPYC, Intel Xeon).", "r²SCAN relaxation, 16 runs (89 atoms): 9 to 25 s each on one H200.", "r²SCAN climbing-image elastic band in the DFT code, 17 runs (89 atoms): 24 to 41 s each on one H200.", "r²SCAN single point, with a search for lower electronic states, in the DFT code, 28 runs (89 atoms): 20 to 44 s each on one H200.", "PBEsol single point, with a search for lower electronic states, in the DFT code, 25 runs (89 atoms): 12 to 23 s each on one H200.", "RPBE single point, with a search for lower electronic states, in the DFT code, 26 runs (89 atoms): 13 to 24 s each on one H200.", "PBEsol single point, with a search for lower electronic states, in the DFT code, 3 runs (89 atoms): 12 to 13 s each on one H100.", "RPBE single point, with a search for lower electronic states, in the DFT code, 2 runs (89 atoms): 13 s each on one H100."]}